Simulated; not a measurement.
{"formula": "Sc3Mn7B2", "space_group": "R-3m", "property": "magnetic ground state among collinear orders", "method": {"name": "r²SCAN", "program": "dft", "known_error": "On metals of V to Ni other than oxides and halides in our tests, it told rightly whether a magnet has a net moment or is an antiferromagnet in 82 of 96, made strong magnets' net moments 14% too large on average, and gave moments to 13 of 22 that have no magnetic order. Its competing phases and elements may have used any of our builds. Put on one zero, their energies agreed within 0.13 meV per atom in nine of ten, but about one magnetic run in fifty ended in another state."}, "notes": ["The moments are spins alone, and a site's is that within a sphere whose radius is about 0.4 of its atom's shortest bond.", "A label such as Sc2 counts that element's sites, in the structure's order.", "Plain r²SCAN's moments in the antiferromagnetic metals that we tested were about right where the measured ones are large, but 1 to 2 μB too high where those are about 2 μB or less. Plain r²SCAN also gives moments, small or large, to many metals that have no magnetic order.", "r²SCAN's large moments on Mn made several metals' volumes over 5% too large in our tests."], "caution": "Some of these results are doubtful; see the notes after them.", "values": {"magnetic_order": "antiferromagnetic", "kind_of_order_is_decided_in_this_method": true, "net_moment_μB_per_formula_unit": 0.0, "site_moments_μB": {"Sc2": [0.16, -0.16], "Mn1": [3.36, -3.36], "Mn2": [2.76, -2.76, 2.42, -2.42], "B": [0.16, -0.16]}, "list_of_orders": [{"order": "the ground state's order (spins opposed in all of the Mn1–Mn2 pairs at 2.58 Å, 1/3 of the Mn2–Mn2 pairs at 2.61 Å and 1/3 at 2.97 Å)", "energy_meV_per_magnetic_atom": -22}, {"order": "spins opposed in all of the Mn1–Mn2 pairs at 2.58 Å, 1/3 of the Mn2–Mn2 pairs at 2.61 Å and 2/3 at 2.97 Å", "energy_meV_per_magnetic_atom": -0.4}, {"order": "spins opposed in all of the Mn1–Mn2 pairs at 2.58 Å, none of the Mn2–Mn2 pairs at 2.61 Å and none at 2.97 Å", "energy_meV_per_magnetic_atom": 0}]}, "structure": {"cell": {"a": 5.172, "c": 21.52}, "sites": [["Sc", "3a", 0, 0, 0], ["Sc", "6c", 0, 0, 0.141], ["Mn", "3b", 0, 0, 0.5], ["Mn", "18h", 0.1641, 0.8359, 0.2634], ["B", "6c", 0, 0, 0.3356]], "relaxed_in": "r²SCAN", "starting_structure": "a calculated one from the Alexandria database"}, "ground_state": {"method": "r²SCAN", "program": "dft", "energy_above_hull_meV_per_atom": 72}, "notes_on_the_results": {"notes": ["By their coarse meshes of k-points, the list's energies can be several meV off.", "Spins are opposed in 2/3 of the Mn2–Mn2 pairs at 2.55 Å and in all of the Mn1–Mn2 pairs at 2.58 Å.", "This is the lowest state found from 27 collinear starts. The list's distances and energies, per Mn, are from rougher runs with fewer k-points, on the structure relaxed from parallel spins. With the two compared states relaxed and with the full k-points, this state lies 40 meV per Mn below the state that parallel spins led to. Some spins of a parallel start turned over by themselves, so there is no relaxed parallel state to compare with. The list leaves out further states, from +37 up.", "In its magnetic order, a distortion strains the crystal by up to 0.9% and shifts atoms by up to 0.08 Å, which is averaged out in the structure that is given."]}}